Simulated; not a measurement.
{"formula": "As2Se3", "space_group": "C2/m", "property": "a dopant's or impurity's charge states, levels and formation energy", "of": {"defect": "Te on Se's site", "site": ["Se", "4i", 0.4666, 0, 0.7111]}, "series": ["Guests on Se's site in As2Se3 (C2/m)", "Te on Se's site in different crystals"], "results": {"r²SCAN+rVV10": {"method": {"name": "r²SCAN+rVV10 supercell at one k-point, searched from several starting structures in PBEsol, corrected for its size, and set against HSE06's band edges, with the energies of the states that are stable or nearly so from a larger supercell of 100 atoms at four k-points", "program": "VASP 6.6.1 for the supercells and the alignment of the band edges, and our DFT code for the host's permittivities, gap in HSE06 and competing phases, with our own scripts for the search, the relaxations and the size correction", "known_error": "As it's run here, against 16 measured levels of s and p elements on a site (12 in Si or Ge), this method was 0.09 eV off on average, or 7% of the gap (34% at worst), where guessing mid-gap is 31% off. That passed our mark. It gave no value for 2 more. For impurities of all sorts it missed our pass mark in Ge, since it lacked over a fifth of the levels and it often mistook the change from one guest to another: 29 levels were 24% of the gap off on average, and mostly too high. The tests of the method as it's run here weren't blind: the calculation, and our rules for which values count, were refined after results on those cases had been seen, though nothing was fitted to them. Formation energies were checked only for 8 interstitial 3d metals in Si, and were 0.43 eV (16%) from measured ones on average, and mostly too low.", "formation_energies": "They are VASP's, all lowered by 0.01 eV, which is our DFT code's difference from it on single points at a charge of 0, each with its own elements. That is because VASP's PAW files here are lighter."}, "values": {"host_band_gap_in_HSE06_eV": 1.06, "stable_charges": [0], "transition_levels": [], "formation_energy_with_fermi_level_at_valence_band_top_eV": {"+2": 0.33, "0": -0.02}, "formation_energy_with_fermi_level_in_mid_gap_eV": -0.02, "growth_for_these_energies": {"favours_the_defect": "most", "chemical_potentials_from_elements_at_0_K_eV": {"Te": -0.01, "Se": -0.2}, "in_equilibrium_with": ["solid As₂Te₂Se (structure by analogy)"]}}, "bader_charges": {"method": "Bader's partition of r²SCAN+rVV10's density in our DFT code, on VASP's structures and spins, in units of e. They are usually much smaller than formal charges.", "by_the_cell's_charge": {"0": {"guest": -0.01, "atom_that_it_replaces": -0.37, "nearest_neighbours": [{"element": "As", "count": 3, "mean_charge": 0.47, "in_the_perfect_crystal": 0.58}]}}}, "second_code": {"method": "Our DFT code repeated the stable states in r²SCAN+rVV10 as single points on VASP's structures and spins, with its own PAW files and its own energies of the elements. It then searched each for a lower electronic state, with the spin free and the atoms held. The structures, the band edges, any change in a larger supercell and any hydrogen-like estimate are taken from the first calculation, so those aren't checked.", "formation_energy_from_the_elements_in_mid_gap": {"VASP_eV": 0.18, "dft_eV": 0.17, "difference_as_percent": -4.0}, "search_by_charge": {"0": "It found no state more than 0.05 eV lower."}}}, "HSE06": {"method": {"name": "HSE06 supercell at one k-point, with the atoms relaxed from where r²SCAN+rVV10 left them after a search in PBEsol, and corrected for its size, with r²SCAN+rVV10's changes of energy in a larger supercell of 100 atoms at four k-points", "program": "Our DFT code, after the semilocal runs in VASP 6.6.1, with our own scripts for the search, the relaxations and the size correction", "known_error": "As it's run here, against 18 measured levels of s and p elements on a site (13 in Si or Ge), this method was 0.08 eV off on average, or 9% of the gap (36% at worst), and mostly too high, where guessing mid-gap is 32% off. That passed our mark. For impurities of all sorts it missed our pass mark in Ge, since it lacked over a fifth of the levels and it often mistook the change from one guest to another: 30 levels were 24% of the gap off on average, and mostly too high. The tests of the method as it's run here weren't blind: the calculation, and our rules for which values count, were refined after results on those cases had been seen, though nothing was fitted to them."}, "values": {"host_band_gap_eV": 1.02, "stable_charges": [0], "transition_levels": []}}, "DD-RSH-CAM": {"method": {"name": "DD-RSH-CAM supercell at one k-point, with the atoms relaxed from where r²SCAN+rVV10 left them after a search in PBEsol, and corrected for its size, with r²SCAN+rVV10's changes of energy in a larger supercell of 100 atoms at four k-points", "program": "Our DFT code, after the semilocal runs in VASP 6.6.1, with our own scripts for the search, the relaxations and the size correction", "known_error": "As it's run here, against 16 measured levels of s and p elements on a site (13 in Si or Ge), this method was 0.10 eV off on average, or 10% of the gap (42% at worst), and mostly too high, where guessing mid-gap is 31% off. That passed our mark. It gave no value for 2 more. For impurities of all sorts it missed our pass mark in Ge, since it lacked over a fifth of the levels and it often mistook the change from one guest to another: 30 levels were 23% of the gap off on average, and mostly too high. The tests of the method as it's run here weren't blind: the calculation, and our rules for which values count, were refined after results on those cases had been seen, though nothing was fitted to them."}, "values": {"host_band_gap_eV": 0.94, "stable_charges": [0], "transition_levels": []}}}, "agreement": "The functionals r²SCAN+rVV10, HSE06 and DD-RSH-CAM agree that this defect stays neutral, with no donor or acceptor level. These results aren't independent: the hybrids start from r²SCAN+rVV10's structures and spins, or from each other's, and try no other charge, and r²SCAN+rVV10 takes HSE06's band edges.", "formation_energy_from_the_elements_in_mid_gap": {"about": "The guest comes from its element at 0 K, and any atom that it replaces returns to its own, so no compound limits their chemical potentials. The Fermi level is in the middle of HSE06's gap, and each method has its own lowest charge there. The elements have r²SCAN's structures and magnetic orders in each method, but for weak moments and moves worth under 0.05 eV, and any change that r²SCAN found in a larger supercell is added in each. Unless it's noted otherwise, the r²SCAN and rev-vdW-DF2 values are VASP's, shifted by our DFT code's difference from it on single points in r²SCAN. The HSE06 value comes from the same code and supercells as its levels, with no dispersion forces. The rev-vdW-DF2 value comes from single points in VASP on r²SCAN's structures and spins, at each charge within 0.5 eV of the lowest in r²SCAN. HSE06's and rev-vdW-DF2's formation energies haven't been checked against measurements.", "r²SCAN+rVV10": {"program": "VASP, shifted towards our DFT code", "charge": 0, "energy_eV": 0.17}, "HSE06": {"program": "our DFT code", "charge": 0, "energy_eV": 0.17, "by_charge_with_fermi_level_at_valence_band_top_eV": {"0": 0.17}}, "rev-vdW-DF2": {"program": "VASP, shifted towards our DFT code", "charge": 0, "energy_eV": 0.22}, "agreement": {"on_the_sign": "they agree", "spread_eV": 0.05, "spread_as_percent_of_the_mean_size": 27}}, "explaining_quantities": {"about": "These are for the first supercell, and the charges that came out stable, except those whose energy is only an estimate. Each functional relaxes from the last one's structure, and stops once it's predicted to gain under 8 meV more (16 in r²SCAN, after its first step), so distances may be a few hundredths of an Å off its own minimum, or still the last one's. One k-point can split bonds that should be equal, by as much as 6% for a soft centre in a narrow gap, and so a splitting of that size doesn't show a real distortion. A guest's move off its site may be false too. Orbitals are Kohn–Sham ones at the supercell's one k-point, which misses the band edges, and count from that functional's own valence-band top with no correction for the cell's charge, so they aren't transition levels. The nearest atoms needn't all be bonded.", "host_band_edges_on_r²SCAN+rVV10's_structure_with_the_mean_potentials_aligned": {"r²SCAN+rVV10": {"valence_band_top_eV": 0.0, "conduction_band_bottom_eV": 0.74}, "HSE06": {"valence_band_top_eV": -0.15, "conduction_band_bottom_eV": 0.91}}, "host_static_permittivity_in_r²SCAN_principal_values": [13.2, 77.5, 100.7], "r²SCAN+rVV10": {"moments_and_shares": "within VASP's atomic spheres", "nearest_atoms_of_the_replaced_atom_Å": {"As": [2.51, 2.51, 2.83]}, "by_charge": {"0": {"nearest_atoms_Å": {"As": [2.69, 2.69, 2.89]}, "guest_off_its_site_Å": 0.2, "largest_move_of_a_host_atom_Å": 0.1, "the_cell's_moment_μB": 0, "highest_filled_orbital": {"eV": -0.12, "percent_on_the_guest": 1}, "lowest_empty_orbital": {"eV": 1.05, "percent_on_the_guest": 4}}}}, "HSE06": {"moments_and_shares": "Hirshfeld's and Voronoi's, in our DFT code", "nearest_atoms_of_the_replaced_atom_Å": {"As": [2.49, 2.49, 2.83]}, "by_charge": {"0": {"nearest_atoms_Å": {"As": [2.68, 2.68, 2.92]}, "guest_off_its_site_Å": 0.22, "largest_move_of_a_host_atom_Å": 0.09, "the_cell's_moment_μB": 0, "highest_filled_orbital": {"eV": -0.14, "percent_on_the_guest": 1}, "lowest_empty_orbital": {"eV": 1.41, "percent_on_the_guest": 4}}}}, "DD-RSH-CAM": {"moments_and_shares": "Hirshfeld's and Voronoi's, in our DFT code", "nearest_atoms_of_the_replaced_atom_Å": {"As": [2.5, 2.5, 2.82]}, "by_charge": {"0": {"nearest_atoms_Å": {"As": [2.69, 2.69, 2.91]}, "guest_off_its_site_Å": 0.22, "largest_move_of_a_host_atom_Å": 0.09, "the_cell's_moment_μB": 0, "highest_filled_orbital": {"eV": -0.14, "percent_on_the_guest": 1}, "lowest_empty_orbital": {"eV": 1.33, "percent_on_the_guest": 4}}}}}, "structure": {"host": {"relaxed_in": "r²SCAN+rVV10", "relaxed_by": "our DFT code", "cell": {"a": 13.681, "b": 3.733, "c": 9.505, "beta": 94.74}, "sites": [["As", "4i", 0.1153, 0, 0.4327], ["As", "4i", 0.2954, 0, 0.8623], ["Se", "4i", 0.131, 0, 0.966], ["Se", "4i", 0.2728, 0, 0.3345], ["Se", "4i", 0.4666, 0, 0.7111]], "starting_structure": "a measured one from the Crystallography Open Database"}, "defect_in_r²SCAN+rVV10": {"supercell_vectors_Å": [[-0.808, 0.0, 9.471], [6.841, -9.333, 0.016], [6.841, 9.333, 0.016]], "the_16_nearest_atoms_from_the_guest_by_charge_Å": {"0": [["As", -1.09, 1.96, -1.48], ["As", -1.1, -1.96, -1.49], ["As", -2.58, 0.0, 1.3], ["Se", 1.92, 1.88, 2.29], ["Se", 1.92, -1.88, 2.3], ["Se", 3.5, 0.0, -0.63], ["Se", -0.14, -3.8, -0.12], ["Se", -0.13, 3.8, -0.12], ["Se", -1.75, -1.86, 2.89], ["Se", -1.76, 1.87, 2.89], ["Se", -3.33, 1.87, -0.64], ["Se", -3.34, -1.87, -0.64], ["As", 2.09, -1.87, -2.84], ["As", 2.1, 1.87, -2.83], ["Se", 1.13, 0.0, -4.19], ["Se", -2.52, 0.0, -3.71]]}}}, "notes": {"on all the methods": ["Charges from +2 to −2 were calculated, in a supercell of 50 atoms whose images lie 9.5 Å apart. There, at one mean-value k-point, away from Γ, VASP relaxed 83 defect structures with PBEsol, and then, with r²SCAN+rVV10, the best at each charge that the defect held. A relaxation stops, often at its first step in the second functional, once it is predicted to gain under 4 meV more in the first or 8 meV in the second (16 after its first step), and that gain is counted. One that runs out of steps may have up to 50 meV left. The size correction (after Kumagai and Oba) uses a static permittivity of 13 to 101 by axis. Of the structures in PBEsol, 16 began from random distortions on the reported site, at charges of +2 and 0, and eleven of these came to no usable end. Where PBEsol left other forms near the best there, the lowest few were relaxed in r²SCAN+rVV10 too. Last, two in PBEsol began from the best structure of a nearby charge. That stage found no clearly lower state that is counted. Each of three sites of Se had its own search through the charges. The numbers here are for the site Se3, on which the defect costs least in r²SCAN+rVV10, to within 0.1 eV, in mid-gap.", "The levels on the other sites are only for information, and are from r²SCAN+rVV10's energies in the first supercell, counted from HSE06's valence-band top. On Se1 it costs 0.08 eV more in mid-gap, and has no level in the gap. On Se2 it costs 0.14 eV more in mid-gap, and has (0/−2) unsettled at 0.98 eV. So a lower state on another site may have been missed.", "An electron that might trap itself beside it wasn't sought.", "Only the nearest neighbours are listed, so longer bonds may be left out.", "An element's sites are numbered in the order in which the structure lists them.", "Every value leaves out spin–orbit coupling, which in r²SCAN+rVV10 hardly changes the host's gap.", "The host was relaxed with its symmetry kept. On a coarser k-mesh that both codes took, VASP's gap with the supercell's PAW files differs from our DFT code's in HSE06 by −0.013 eV (−1.2%), and in DD-RSH-CAM by +0.009 eV (+0.9%).", "DD-RSH-CAM's share of exact exchange comes from the electronic permittivity in r²SCAN, and wasn't made self-consistent. Fitted to the screening in the random-phase approximation on r²SCAN's bands, its inverse range is 1.22 Å⁻¹.", "The search can still miss a lower structure. In 91 settled defects of a random sample, twelve further random starting structures at each charge that they held lowered the least energy at some Fermi level by over 0.1 eV in 11, in r²SCAN's first supercell. The median of those falls was 0.4 eV (17% of the gap), and the largest 1.9 eV. Counting unstable charges too, 27 of 424 states fell by over 0.1 eV. This record's values include no such further random structures.", "To scale any error here, 0.1 eV is 9.4% of this crystal's gap in HSE06. The tests and other runs of ours that the methods' notes cite mostly used earlier builds of the programs."], "on r²SCAN+rVV10": ["Aligned by the mean electrostatic potential, HSE06's valence-band top lies 0.15 eV below r²SCAN+rVV10's, and its conduction-band bottom 0.17 eV above r²SCAN+rVV10's, whose gap is 0.74 eV with the supercell's settings. Unless it is said below, a deep level stays put while those edges move, so its depth changes by that edge's shift.", "With r²SCAN+rVV10, VASP also relaxed the states that are stable or nearly so in a larger supercell, of 100 atoms whose images lie 13.7 Å apart, and corrected them likewise. That changed their energies by −0.01 eV at +2 and −0.07 eV at 0. In that cell they and the perfect crystal were last relaxed with four k-points in place of one, which by itself changed their energies by up to 0.01 eV. The results include those changes, while the structures are the first cell's. Any other charge takes the change of the nearest one that was repeated. Counting from the valence-band top, the first cell alone gave no level in the gap.", "The defect is neutral at every Fermi level, with no level in the gap. No positive state was found to be stable in the gap (though the crossing (+2/0) lies only 0.17 eV inside the valence band).", "At a charge of 0, it has 3 As at 2.69 to 2.89 Å, where Se had 3 As at 2.52 to 2.85 Å.", "At a charge of +2 it or the atoms near it can rearrange, but the best such structure that was found misses being stable by 0.35 eV where it comes nearest: it has 1 Se at 2.64 Å and 2 As at 2.79 Å, where Se had 3 As at 2.52 to 2.85 Å (of which 1 As is now 3.38 Å away), and lies 0.7 Å off the site, and one Se atom has moved 0.9 Å towards the defect's site.", "When neutral it costs about nothing, so it mixes freely with the host.", "The chemical potentials rest on energies at 0 K in r²SCAN+rVV10, by our DFT code, of the elements, the host and any competing phases, each relaxed within its symmetry and searched for lower magnetic states in small cells. Those phases were picked from lists of known and predicted crystals by earlier calculations and learned potentials' estimates, so one may have been missed. Unmeasured cells that seem to be only the host with a little of the guest weren't counted.", "The formation energy depends only on the difference between the two chemical potentials, and other pairs may give the same.", "The potentials depend on a compound of which our lists have no measured structure. If it isn't really so stable, the defect would usually cost less.", "By these energies, which may misrank them, this crystal lies at least 14 meV per atom above another form of its formula. Competing phases that are at least four fifths that formula were raised by as much for that part of their atoms, or that difference would count many times over."], "on HSE06": ["Our DFT code then relaxed the perfect cell and two of the defect's structures in HSE06, on the same lattice but without dispersion forces. The perfect cell's atoms moved by up to 0.03 Å, which gained 0.09 eV, and the defect's structures were given the same moves beforehand. The valence-band top and the gap of 1.02 eV are HSE06's by our DFT code for the crystal's own cell, whose atoms were relaxed likewise, but on a k-mesh and with its symmetry kept. That narrowed the gap by 0.04 eV.", "At each structure's end our DFT code searched for a lower electronic state, with the net spin free. The atoms were held in that search, so it can miss a state that is lower only once they have moved. For the states that count it found none more than 0.03 eV lower.", "With r²SCAN+rVV10, VASP also relaxed the states that are stable or nearly so in a larger supercell, of 100 atoms whose images lie 13.7 Å apart, and corrected them likewise. That changed their energies by −0.01 eV at +2 and −0.07 eV at 0. In that cell they and the perfect crystal were last relaxed with four k-points in place of one, which by itself changed their energies by up to 0.01 eV. HSE06 wasn't run in that cell, and its energies at those charges are given the same changes. Any other charge takes the change of the nearest one that was repeated.", "The defect is neutral at every Fermi level, with no level found in the gap. No positive state was found to be stable in the gap (though the crossing (+2/0) lies only 0.06 eV inside the valence band). No negative state was found to be stable in the gap.", "Counting from the valence-band top, the study from r²SCAN+rVV10's energies, in HSE06's gap of 1.06 eV on r²SCAN's structure, has no level in the gap.", "At a charge of 0, it has 3 As at 2.68 to 2.92 Å, where Se had 3 As at 2.51 to 2.85 Å.", "At a charge of +2 it can rearrange, but the best such structure that was found misses being stable by 0.12 eV where it comes nearest: it has 1 Se at 2.60 Å and 2 As at 2.78 Å, where Se had 3 As at 2.51 to 2.85 Å (of which 1 As is now 3.38 Å away), and lies 0.8 Å off the site, and one Se atom has moved 0.9 Å towards the defect's site.", "The defect's own relaxation in HSE06 gained 0.04 eV at +2 and 0.02 eV at 0."], "on DD-RSH-CAM": ["Our DFT code then relaxed the perfect cell and two of the defect's structures in DD-RSH-CAM, on the same lattice but without dispersion forces. The perfect cell's atoms moved by up to 0.02 Å, which gained 0.05 eV, and the defect's structures were given the same moves beforehand. The valence-band top and the gap of 0.94 eV are DD-RSH-CAM's by our DFT code for the crystal's own cell, whose atoms were relaxed likewise, but on a k-mesh and with its symmetry kept. That narrowed the gap by 0.02 eV. DD-RSH-CAM's share of exact exchange falls from 100% at short range to 6% at long range, which is the inverse of the crystal's electronic permittivity, and is half way between at 0.4 Å.", "At each structure's end our DFT code searched for a lower electronic state, with the net spin free. The atoms were held in that search, so it can miss a state that is lower only once they have moved. For the states that count it found none more than 0.03 eV lower.", "With r²SCAN+rVV10, VASP also relaxed the states that are stable or nearly so in a larger supercell, of 100 atoms whose images lie 13.7 Å apart, and corrected them likewise. That changed their energies by −0.01 eV at +2 and −0.07 eV at 0. In that cell they and the perfect crystal were last relaxed with four k-points in place of one, which by itself changed their energies by up to 0.01 eV. DD-RSH-CAM wasn't run in that cell, and its energies at those charges are given the same changes. Any other charge takes the change of the nearest one that was repeated.", "The defect is neutral at every Fermi level, with no level found in the gap. No positive state was found to be stable in the gap (though the crossing (+2/0) lies only 0.12 eV inside the valence band). No negative state was found to be stable in the gap.", "Counting from the valence-band top, the study from r²SCAN+rVV10's energies, in HSE06's gap of 1.1 eV, has no level in the gap.", "At a charge of 0, it has 3 As at 2.69 to 2.91 Å, where Se had 3 As at 2.51 to 2.84 Å.", "At a charge of +2 it can rearrange, but the best such structure that was found misses being stable by 0.25 eV where it comes nearest: it has 1 Se at 2.59 Å and 2 As at 2.79 Å, where Se had 3 As at 2.51 to 2.84 Å (of which 1 As is now 3.39 Å away), and lies 0.8 Å off the site, and one Se atom has moved 0.9 Å towards the defect's site.", "The defect's own relaxation in DD-RSH-CAM gained 0.03 eV at +2 and 0.02 eV at 0."]}, "run_times": ["HSE06 single point, with a search for lower states, in our DFT code (50 atoms): 231 s on 8 vCPUs (AMD EPYC).", "HSE06 relaxation, with a search for lower states, in our DFT code, 3 runs (50 atoms): 121 to 280 s each on 8 vCPUs (AMD EPYC, Intel Xeon).", "HSE06 band edges of the host in our DFT code (10 atoms): 22 s on 16 vCPUs (AMD EPYC).", "HSE06 relaxation of the host's own cell in our DFT code (10 atoms): 69 s on 8 vCPUs (AMD EPYC).", "HSE06 band edges of the host in our DFT code (10 atoms): 39 s on 8 vCPUs (AMD EPYC).", "DD-RSH-CAM single point, with a search for lower states, in our DFT code (50 atoms): 186 s on 8 vCPUs (AMD EPYC).", "DD-RSH-CAM relaxation, with a search for lower states, in our DFT code, 3 runs (50 atoms): 165 to 802 s each on 8 vCPUs (AMD EPYC, Intel Xeon).", "DD-RSH-CAM band edges of the host in our DFT code (10 atoms): 30 s on 16 vCPUs (AMD EPYC).", "DD-RSH-CAM relaxation of the host's own cell in our DFT code (10 atoms): 66 s on 8 vCPUs (AMD EPYC).", "DD-RSH-CAM band edges of the host in our DFT code (10 atoms): 181 s on 8 vCPUs (Intel Xeon).", "HSE06 single point of a reference in our DFT code, 2 runs (3 atoms): 17 to 22 s each on 8 vCPUs (AMD EPYC).", "r²SCAN+rVV10 single point, with a search for lower states, in our DFT code, 2 runs (50 atoms): 43 to 107 s each on 8 vCPUs (AMD EPYC, Intel Xeon).", "r²SCAN+rVV10 single point of a reference in our DFT code, 2 runs (3 atoms): 3 to 18 s each on 8 vCPUs (AMD EPYC, Intel Xeon)."]}